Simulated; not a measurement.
{"formula": "Sc5Al2Bi2", "space_group": "Cmce", "property": "electric field gradients and quadrupole couplings", "method": {"name": "r²SCAN", "program": "dft", "known_error": "In our tests on 74 crystals, 83 quadrupole couplings of various elements lay typically 10% from the measured ones, and within 25% four times in five, though small ones can be far off."}, "notes": ["The gradients are for atoms at rest. Vzz is the tensor's principal value of largest size. A coupling is the size of eQVzz/h, for the isotope's tabulated quadrupole moment Q (Stone, IAEA, INDC(NDS)-0833, 2021, and for Bi arXiv:2503.19488). A site's number counts its element's sites in the structure's order. The gradients are calculated with harder PAW data than usual, which can change the gradients at elements other than Bi by about a tenth.", "Spin–orbit coupling is left out, which can move the gradients at and beside Bi. In our tests it moved some heavy elements' by next to nothing, and Bi's in Bi₂Se₃ by over half."], "caution": "Some of these results are doubtful; see the notes after them.", "structure": {"cell": {"a": 14.772, "b": 7.592, "c": 7.591}, "sites": [["Sc", "4a", 0, 0, 0], ["Sc", "16g", 0.1272, 0.1681, 0.3318], ["Al", "8f", 0, 0.1266, 0.6256], ["Bi", "8d", 0.2063, 0, 0]], "relaxed_in": "r²SCAN", "starting_structure": "a calculated one from the Alexandria database"}, "values": {"sites": {"Sc1": {"Vzz_1e21_V_per_m2": 3.39, "asymmetry": 0.07, "isotope": "45Sc", "quadrupole_coupling_size_MHz": 18.1, "highest_NQR_line_MHz": 3.87}, "Sc2": {"Vzz_1e21_V_per_m2": -0.59, "asymmetry": 0.9, "isotope": "45Sc", "quadrupole_coupling_size_MHz": 3.15, "highest_NQR_line_MHz": 0.617}, "Al": {"Vzz_1e21_V_per_m2": 1.05, "asymmetry": 0.44, "isotope": "27Al", "quadrupole_coupling_size_MHz": 3.73, "highest_NQR_line_MHz": 1.08}, "Bi": {"Vzz_1e21_V_per_m2": 4.98, "asymmetry": 0.0, "Vzz_axis": "at 83° to its shortest bond (to Sc)", "isotope": "209Bi", "quadrupole_coupling_size_MHz": 50.8, "highest_NQR_line_MHz": 8.47}}}, "ground_state": {"method": "r²SCAN", "program": "dft", "energy_above_hull_meV_per_atom": 0, "magnetic_order": "none"}, "notes_on_the_results": {"notes": ["Among the atoms of Bi, Vzz lies along 2 different directions.", "By Löwdin's projections, Bi's p orbital along the axis of Vzz holds 1.33 electrons, and the two across it 1.35 each on average. These counts move charge from anions to cations, so they compare only between sites with like neighbours, and to about 0.03 electron. In our tests an imbalance of under 0.2 electron followed the gradient poorly.", "At Sc1, Sc2 and Al, a coarser mesh of k-points may change the gradient by up to a quarter, or by 0.04 × 10²¹ V/m² where it is small.", "Where the asymmetry is near 1, Vzz's sign and axis say little."]}, "run_times": {"this_property": ["r²SCAN single point with electric field gradients, 2 runs (18 atoms, 800 eV cutoff): 34 s (200 k-points) and 49 s (432 k-points) on 16 vCPUs (AMD EPYC).", "r²SCAN single point (18 atoms, 200 k-points): 22 s on 16 vCPUs (AMD EPYC).", "Together these used 28 vCPU-minutes."]}}